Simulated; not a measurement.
{"formula": "CaHfO3", "space_group": "Pnma", "property": "Seebeck coefficient against doping and temperature", "of": {"carriers": "holes"}, "method": {"name": "Boltzmann equation at a constant relaxation time, on HSE06's bands with spin–orbit coupling, as our own script fitted them to its levels and r²SCAN's", "program": "The DFT code and BoltzTraP2 26.3.1"}, "notes": ["BoltzTraP2 interpolated the bands from 125 k-points that symmetry leaves distinct, and misses further points near the edges by about 2 meV.", "Each mass is that of one parabolic band with as many holes and the same conductivity or Seebeck coefficient.", "The values without an axis are for grains of all orientations side by side.", "While one sign of carrier conducts, the coefficient depends on how the relaxation time changes with energy, and not on its length. The second set of values has scattering in proportion to the density of states, which in doped crystals missed measurements by more, nearly always falling short, and sometimes had the wrong sign.", "Doping only moves the Fermi level in the static crystal's bands, which is crude at 10²¹ per cm³. Phonon drag and polarons are left out, and whether the crystal can be so doped or so heated isn't calculated.", "The remaining notes are on the crystal's structure and ground state.", "The gap in r²SCAN is typically 20 to 30% too narrow, by our tests."], "caution": "Some of these results are doubtful; see the notes after them.", "structure": {"cell": {"a": 5.734, "b": 7.969, "c": 5.555}, "sites": [["Ca", "4c", 0.0503, 0.25, 0.4869], ["Hf", "4a", 0, 0, 0], ["O", "4c", 0.4616, 0.25, 0.604], ["O", "8d", 0.2013, 0.555, 0.6987]], "relaxed_in": "r²SCAN", "starting_structure": "a calculated one from the Materials Project"}, "values": {"net_doping_per_cm3": [1e+18, 1e+19, 1e+20, 1e+21], "seebeck_coefficient_microvolt_per_K": {"300 K": [584, 389, 214, 93], "600 K": [733, 535, 341, 170], "900 K": [816, 618, 421, 234]}, "seebeck_coefficient_with_scattering_by_density_of_states_microvolt_per_K": {"300 K": [470, 276, 104, 0], "600 K": [616, 418, 225, 58], "900 K": [703, 505, 308, 122]}, "seebeck_coefficient_by_axis_microvolt_per_K": {"a": {"300 K": [641, 447, 274, 127], "600 K": [784, 586, 390, 206], "900 K": [853, 655, 457, 265]}, "b": {"300 K": [567, 371, 192, 67], "600 K": [702, 504, 310, 139], "900 K": [784, 586, 388, 202]}, "c": {"300 K": [608, 413, 239, 115], "600 K": [762, 564, 369, 194], "900 K": [839, 641, 444, 254]}}, "conductivity_over_relaxation_time_1e18_per_ohm_m_s": {"300 K": [0.02, 0.2, 1.8, 12], "600 K": [0.01, 0.1, 0.98, 7.6], "900 K": [0.0059, 0.059, 0.58, 5.1]}, "conductivity_over_relaxation_time_by_axis_1e18_per_ohm_m_s": {"a": {"300 K": [0.0091, 0.09, 0.9, 9.4], "600 K": [0.0073, 0.073, 0.72, 6.6], "900 K": [0.0051, 0.051, 0.51, 4.8]}, "b": {"300 K": [0.042, 0.41, 3.6, 18], "600 K": [0.017, 0.17, 1.6, 11], "900 K": [0.0086, 0.085, 0.83, 6.9]}, "c": {"300 K": [0.0096, 0.095, 0.9, 7.2], "600 K": [0.006, 0.06, 0.59, 5.0], "900 K": [0.0039, 0.039, 0.39, 3.6]}}, "fermi_level_below_the_valence_band_top_eV": {"300 K": [-0.1, -0.04, 0.02, 0.12], "600 K": [-0.31, -0.19, -0.07, 0.07], "900 K": [-0.55, -0.37, -0.19, 0.0]}, "conductivity_mass_in_electron_masses": {"300 K": [1.4, 1.4, 1.6, 2.4], "600 K": [2.8, 2.8, 2.9, 3.7], "900 K": [4.8, 4.8, 4.9, 5.5]}, "seebeck_mass_in_electron_masses": {"300 K": [2.0, 2.1, 2.3, 3.3], "600 K": [3.2, 3.2, 3.3, 3.7], "900 K": [4.1, 4.1, 4.1, 4.3]}, "highest_power_factor_over_relaxation_time_1e10_W_per_m_K2_s": {"300 K": 11, "600 K": 22, "900 K": 28}, "doping_at_that_power_factor_per_cm3": {"300 K": 5e+20, "600 K": 1e+21, "900 K": 1e+21}, "seebeck_coefficient_at_that_power_factor_microvolt_per_K": {"300 K": 121, "600 K": 170, "900 K": 234}, "gap_of_these_bands_eV": 6.09}, "ground_state": {"method": "r²SCAN", "program": "dft", "energy_above_hull_meV_per_atom": 0, "magnetic_order": "none"}, "notes_on_the_results": {"notes": ["The bands are r²SCAN's, corrected by a fit to HSE06's own levels at 38 k-points. Near the edges the fit misses a point that is left out of it by about 5 meV, on average.", "The bands have a gap of 6.09 eV, against a gap of 4.98 eV in r²SCAN with spin–orbit coupling.", "Within 0.3 eV of their top, the valence bands have maxima at Γ (one valley), at Γ (one valley, 0.06 eV lower), at the zone-boundary point k = (0.5, 0, 0.5) (one valley, 0.14 eV lower), at the zone-boundary point k = (0, 0.5, 0) (one valley, 0.15 eV lower) and further off at other points. Here k is in the reciprocal axes of the conventional cell. Valleys with a barrier of under 15 meV between them count as one.", "The highest power factor is sought among the dopings of 10¹⁷ to 10²¹ per cm³ that give the coefficient the carriers' own sign, and leave the Fermi level within 0.5 eV of the gap. At 600 and 900 K it is still rising at one of those limits."], "on_the_method": {"known_error": "In our only tests with gaps over 1 eV in r²SCAN, on three oxides and TiCoSb, whose gaps reach 2.2 eV, it fell short of all 14 measured coefficients, typically by a third."}}, "run_times": {"this_property": ["r²SCAN+SOC single point with band energies, 6 runs (20 atoms, 36 k-points): from 20 s (bands at 8 k-points) to 40 s (bands at 40 k-points) on 16 vCPUs (AMD EPYC), summing to 2.9 min.", "Gaussian-process model of a hybrid's correction to the bands, 3 runs: 1 to 2 s each on 4 vCPUs (Intel Xeon), summing to 4 s.", "HSE06+SOC single point with band energies, 5 runs (20 atoms, 3×3×3 k-mesh, bands at 6 k-points, light settings): 1.8 to 2.1 min each on 32 vCPUs (AMD EPYC), summing to 9.5 min.", "BoltzTraP2, band interpolation and Boltzmann transport (20 atoms, 21 bands, 125 irreducible k-points): 7 s on 4 vCPUs (Intel Xeon).", "BoltzTraP2, band interpolation and search for valleys (20 atoms, 21 bands, 125 irreducible k-points): 2 s on 4 vCPUs (Intel Xeon).", "Together these used 5.9 vCPU-hours."]}}